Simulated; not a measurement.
{"formula": "La2O2(SeO3)", "space_group": "Pc", "property": "large polarons", "method": {"name": "r²SCAN, by Fröhlich's model and Feynman's solution of it, from the band masses, the Born charges and the vibrations at Γ", "program": "dft", "known_error": "In our tests on six simple semiconductors and halides, the electrons' coupling lay within 20% of the value that follows from measurements in five (listed by Devreese, arXiv:cond-mat/0004497) and was half of it in CuCl (whose measured phonon we took from memory), and holes, edges of d or f bands and compounds of Pb, Bi or Po weren't tested."}, "notes": ["Spin–orbit coupling is left out. Where an edge is made of the levels of Se, other than s levels, it can change that carrier's mass severalfold, and the other values change with the mass.", "Masses are in electron masses, at the polar phonons' energy from each band edge, and α is the Fröhlich coupling. The model leaves out short-range forces, which can trap a carrier whatever its α.", "Here k is in the reciprocal vectors of the cell that is given.", "The remaining notes are on the crystal's structure and ground state.", "The gap in r²SCAN is typically 20 to 30% too narrow, by our tests."], "caution": "Some of these results are doubtful; see the notes after them.", "structure": {"cell": {"a": 8.858, "b": 11.278, "c": 5.719, "beta": 108.39}, "sites": [["La", "2a", 0, 0.1097, 0], ["La", "2a", 0.338, 0.1154, 0.6548], ["La", "2a", 0.6402, 0.3838, 0.8163], ["La", "2a", 0.6615, 0.111, 0.3373], ["Se", "2a", 0.3237, 0.3697, 0.1417], ["Se", "2a", 0.9628, 0.3645, 0.4531], ["O", "2a", 0.0286, 0.2518, 0.6532], ["O", "2a", 0.1654, 0.0007, 0.8298], ["O", "2a", 0.2466, 0.261, 0.2734], ["O", "2a", 0.4498, 0.2902, 0.0253], ["O", "2a", 0.4567, 0.4427, 0.3846], ["O", "2a", 0.4938, 0.0119, 0.9921], ["O", "2a", 0.6073, 0.2129, 0.6736], ["O", "2a", 0.8197, 0.4312, 0.5529], ["O", "2a", 0.8339, 0.0018, 0.1665], ["O", "2a", 0.8457, 0.2883, 0.1967]], "relaxed_in": "r²SCAN", "starting_structure": "a guess, made by putting other elements into another crystal's structure, and relaxing or resizing it with learned potentials"}, "values": {"electron_frohlich_coupling": 7.56, "electron_polaron_binding_meV": null, "electron_polaron_mass_m_e": null, "hole_frohlich_coupling": null, "hole_polaron_binding_meV": null, "hole_polaron_mass_m_e": null, "mean_longitudinal_polar_phonon_meV": 46}, "ground_state": {"method": "r²SCAN", "program": "dft", "energy_above_hull_meV_per_atom": 8, "magnetic_order": "none"}, "notes_on_the_results": {"notes": ["ε∞ is 3.67 and ε₀ is 15.3, and 1/ε∞ − 1/ε₀, as a mean over directions, is 0.206. The longitudinal polar modes that screen most lie between 16 and 94 meV. One mean stands for them only roughly.", "Electrons, at a point near k = (0.64, 0.48, −0.33): the conductivity mass is 3.2, and α uses ⟨√m⟩² = 4.1. Summed over the polar modes, α is 7.56, and with a mean phonon of 47 meV the length √(ħ/2mω) is 4.4 Å. The polaron is bound by 420 meV, and its mass is 490. With the band's anisotropy, the coupling is taken to add to the polaron's mass as α = 10.64 would in a round band. By direction and band, the masses run from about 1.7 to 30 or more, so one mass stands for them only roughly. The polaron's binding and mass count as no value, since so strongly coupled a carrier may well trap itself and hop, which a large polaron's model doesn't describe.", "Holes, at Γ: the conductivity mass is 4.9, and α uses ⟨√m⟩² = 9.7. Summed over the polar modes, α is 12.26, and with a mean phonon of 45 meV the length √(ħ/2mω) is 3.0 Å. The polaron is bound by 839 meV, and its mass is 37000. With the band's anisotropy, the coupling is taken to add to the polaron's mass as α = 25.21 would in a round band. By direction and band, the masses run from about 1.3 to 58 or more, so one mass stands for them only roughly. The polaron's binding and mass are unsure, since so strongly coupled a carrier may well trap itself and hop, which a large polaron's model doesn't describe. None of these numbers for the holes counts as a value, since in r²SCAN another valley at a point near k = (0.28, 0.5, −0.01), or a flat stretch of the band, lies within 0.05 eV of their edge, and the model leaves that out.", "The remaining notes are on the crystal's structure and ground state.", "The crystal lies 8 meV per atom above another structure of this formula, one from our own calculations in space group Cmc2_1."]}, "run_times": {"this_property": ["r²SCAN DFPT Γ-point phonons, permittivity and Born charges with their ground state (32 atoms, 24 k-points, further k-points of its own for the field's response): 3.1 min on 16 vCPUs (Intel Xeon).", "r²SCAN single point with band energies, 5 runs (32 atoms, 24 k-points): from 30 s (bands at 10 k-points) to 5.1 min (bands at 393 k-points) on 16 vCPUs (Intel Xeon), summing to 10 min.", "r²SCAN single point with band energies (32 atoms, 24 k-points, bands at 1 k-point): 44 s on 4 vCPUs (Intel Xeon).", "Together these used 3.6 vCPU-hours."]}}